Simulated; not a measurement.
{"film": "amorphous InGaZnO₄", "defect": "an oxygen vacancy", "method": "Plane-wave PAW DFT in VASP 6.6.1, with the potentials In_d, Ga_d_GW, Zn, O and H, at 450 eV, in a periodic amorphous cell of about 72 metal atoms, made self-consistent at the one k-point (¼, ¼, ¼). Each run begins with a rough one in PBEsol, which in a charged cell gives a BRMIX warning, as it starts from neutral atoms. Every run is a single point at a structure that r²SCAN relaxed in our DFT code, in a cell that a learned potential had quenched. A defect's structure is a minimum from a search about one site. It needn't be the lowest there, nor its charge the stable one. The cell has one defect for about 100 O, and a uniform background cancels any charge. Its O are matched to the perfect film's by the least movement, which also names any vacant site, and a distance from the defect is from the nearest of that site and its H. The O K edge is the absorption of X-rays by one O's 1s electron, in the dipole approximation, as the mean of three polarisations. The cell is made self-consistent, without spin, with a whole 1s electron or half of one taken from that O and from the cell, in the meta-GGA r²SCAN or LAK. With that density held, the empty levels are found at four special k-points. A line's energy is its level, plus the cost in total energy of the whole hole in the same functional, plus one constant for each method, which puts crystalline ZnO's highest peak at 537.6 eV, the median of seven published spectra, which span 1.1 eV. Lines are Gaussians, 1 eV wide at half height, and there are no vibrations or excitations of a second electron. Everything is for 528 to 548 eV. The edge is where the cross-section first reaches 0.25 Mb, the mean energy is weighted by it, and a peak is a maximum that stands out by 3% of the highest. An initial-state shift is the depth of r²SCAN's 1s level with no hole, less the mean in the perfect cell. For that, the levels of the half of the atoms that lie furthest from the defect are aligned with the perfect cell's. The O is the hydroxyl's, or at a vacancy the one within 4 Å whose level the vacancy changes most, up or down. It's compared with the O at the same site of the perfect film. A film's spectrum would be the mean over all its O. The initial-state shifts aren't corrected for the charged defect's periodic images or background. In, Ga and Zn count as bonded to O within 2.65, 2.35 and 2.5 Å, and to H within 2.45, 2.2 and 2.25, and H to O within 1.3.", "film's_making": "The film is modelled by 8 cubic, periodic and stoichiometric cells of 168 atoms, with no surface and no hydrogen of their own. A learned potential cooled each from a melt, at 10 K/ps from 1,900 to 700 K, at no pressure. r²SCAN relaxed the cells to zero pressure, though a cube keeps a shear stress of about 1 GPa, and aged them: it put a vacancy (neutral, and +2) or a proton at each O, or a hydride beside each metal atom, relaxed, undid that and relaxed again, and kept any form that was over 0.04 eV lower with no O–O or metal–metal bond. A wider search can still find lower ones. A sputtered or ALD film isn't made so, and its structure may differ.", "known_errors": "At three sites in r²SCAN with a whole hole, a 3×3×3 mesh in place of the four k-points changed the cross-section by 1% on average, and moved the edge and peaks by at most 0.1 eV, though a faint peak can come or go. No larger cell was tried, and no second code has repeated a spectrum.", "lab_check": "Six measured peaks of crystalline β-Ga₂O₃, In₂O₃ and Mg(OH)₂ were compared with our nearest ones. On the scale that we had fixed beforehand, from the highest peaks of ZnO and MgO, r²SCAN's with a whole hole were 1.0 eV off on average, or 30% of the peaks' spacing, which misses our bar of 15%. That matched different peaks of MgO, so after seeing the spectra we set the scale here on ZnO alone. On it the miss is 0.5 eV (15%) with a whole hole in either functional, which is no fresh test. Half a hole does as well on the oxides, but gives no separate first peak in the hydroxide. The heights weren't checked, and we found no measured spectrum of a film like these or of a defect.", "series": "O K edges: oxygen vacancies in amorphous InGaZnO₄", "cell": {"name": "cell 7, site 140", "atoms_with_no_defect": "In24 Ga24 Zn24 O96", "side_Å": 12.85, "film's_density_g/cm³": 5.84}, "charge": "+2", "metals_about_the_vacant_site_in_the_perfect_film": "In2Ga", "atoms_within_4_Å_of_the_defect_or_described_below,_by_their_numbers_in_this_cell,_xyz_in_Å": "the vacant site: 0.00 0.00 0.00; In 19: -1.34 -1.35 1.32; O 143: 0.77 -1.94 1.39; O 150: -1.74 -2.25 -0.52; O 122: -2.02 2.10 0.13; Ga 27: 2.41 -1.03 1.30; In 13: -1.14 2.17 -1.79; O 76: 0.92 2.29 -2.04; O 102: 2.63 0.71 1.70; O 166: 2.98 -1.12 -0.47; O 153: 1.32 2.88 0.69; O 72: -1.38 0.45 -2.92; O 139: -1.19 -0.30 3.07; O 158: 0.58 -2.10 -2.89; Ga 33: -3.53 1.01 0.15; O 165: -3.41 -0.44 1.35; Ga 32: -0.07 -0.56 -3.71; Ga 45: 3.12 2.28 0.67; O 146: -3.66 0.01 -1.42; Ga 37: -3.23 -1.78 -1.54", "O": "atom 139", "is": "the most changed O within 4 Å", "neighbours_(and_how_many_O_each_metal_has)": "Zn at 1.86 Å (3 O), In at 2.04 Å (5 O), In at 2.10 Å (5 O)", "from_the_defect_Å": 3.3, "in_the_perfect_film": "Zn at 1.95 Å (5 O), In at 2.07 Å (5 O), In at 2.08 Å (6 O)", "moved_from_there_Å": 0.18, "initial-state_shift_in_r²SCAN_eV": 0.03, "of_which_the_change_from_the_perfect_film_eV": 0.65, "absorption_in_the_perfect_film": {"cross-section_in_Mb_at_every_0.5_eV_from_528_eV": {"r²SCAN, whole hole": "0.00 0.00 0.00 0.01 0.03 0.10 0.21 0.41 0.64 0.72 0.73 0.73 0.68 0.70 0.73 0.68 0.64 0.63 0.63 0.65 0.67 0.74 0.71 0.59 0.53 0.56 0.58 0.53 0.45 0.39 0.36 0.35 0.32 0.31 0.29 0.31 0.33 0.35 0.36 0.36 0.31", "r²SCAN, half a hole": "0.00 0.00 0.00 0.02 0.06 0.12 0.27 0.47 0.60 0.67 0.78 0.79 0.75 0.83 0.82 0.73 0.70 0.70 0.72 0.72 0.84 0.92 0.83 0.72 0.72 0.78 0.76 0.68 0.58 0.50 0.46 0.43 0.40 0.36 0.35 0.36 0.38 0.41 0.42 0.37 0.32", "LAK, whole hole": "0.00 0.00 0.00 0.01 0.04 0.11 0.22 0.43 0.64 0.70 0.72 0.76 0.72 0.72 0.73 0.68 0.63 0.60 0.58 0.59 0.62 0.68 0.66 0.56 0.52 0.55 0.57 0.51 0.44 0.40 0.37 0.34 0.31 0.30 0.29 0.31 0.34 0.36 0.36 0.34 0.30"}, "peaks_in_eV_(and_Mb)": {"r²SCAN, whole hole": "533.3 (0.74), 534.9 (0.73), 538.6 (0.75), 540.9 (0.59), 547.1 (0.36)", "r²SCAN, half a hole": "533.3 (0.81), 534.7 (0.84), 538.4 (0.92), 540.6 (0.78), 546.8 (0.42)", "LAK, whole hole": "533.5 (0.76), 534.8 (0.74), 538.6 (0.69), 540.8 (0.57), 546.9 (0.36)"}, "edge_eV": {"r²SCAN, whole hole": 531.11, "r²SCAN, half a hole": 530.96, "LAK, whole hole": 531.08}, "mean_energy_eV": {"r²SCAN, whole hole": 538.3, "r²SCAN, half a hole": 538.48, "LAK, whole hole": 538.24}}, "absorption_with_the_defect": {"cross-section_in_Mb_at_every_0.5_eV_from_528_eV": {"r²SCAN, whole hole": "0.00 0.00 0.00 0.00 0.01 0.07 0.19 0.37 0.72 0.91 0.75 0.63 0.65 0.67 0.68 0.74 0.66 0.50 0.47 0.55 0.64 0.71 0.79 0.75 0.61 0.55 0.52 0.46 0.40 0.37 0.35 0.36 0.38 0.38 0.35 0.33 0.29 0.25 0.27 0.31 0.36", "r²SCAN, half a hole": "0.00 0.00 0.00 0.01 0.03 0.10 0.22 0.46 0.72 0.85 0.77 0.71 0.72 0.76 0.85 0.86 0.69 0.57 0.59 0.65 0.68 0.82 0.95 0.89 0.80 0.75 0.69 0.59 0.51 0.46 0.43 0.45 0.46 0.44 0.42 0.37 0.30 0.28 0.32 0.37 0.40", "LAK, whole hole": "0.00 0.00 0.00 0.00 0.03 0.11 0.22 0.44 0.77 0.83 0.67 0.61 0.66 0.67 0.70 0.75 0.64 0.48 0.48 0.55 0.61 0.67 0.73 0.67 0.55 0.53 0.50 0.45 0.39 0.37 0.36 0.38 0.38 0.35 0.32 0.30 0.26 0.24 0.27 0.32 0.36"}, "peaks_in_eV_(and_Mb)": {"r²SCAN, whole hole": "532.4 (0.91), 535.5 (0.74), 539.1 (0.80), 544.2 (0.38)", "r²SCAN, half a hole": "532.5 (0.85), 535.3 (0.88), 539.0 (0.95), 543.8 (0.46)", "LAK, whole hole": "532.3 (0.85), 535.5 (0.75), 539.1 (0.73)"}, "edge_eV": {"r²SCAN, whole hole": 531.22, "r²SCAN, half a hole": 531.07, "LAK, whole hole": 531.09}, "mean_energy_eV": {"r²SCAN, whole hole": 538.25, "r²SCAN, half a hole": 538.42, "LAK, whole hole": 538.16}}, "change_from_the_perfect_film_eV": {"edge": {"r²SCAN, whole hole": 0.1, "r²SCAN, half a hole": 0.11, "LAK, whole hole": 0.01}, "mean energy": {"r²SCAN, whole hole": -0.05, "r²SCAN, half a hole": -0.06, "LAK, whole hole": -0.08}}, "run_times": ["r²SCAN ground state, with core levels and field gradients, in VASP, 2 runs (167 to 168 atoms): 541 to 560 s each on 16 vCPUs (AMD EPYC, Intel Xeon).", "r²SCAN single point with a core hole, and its absorption at that density, in VASP, 2 runs (167 to 168 atoms): 2,018 to 2,577 s each on 16 vCPUs (AMD EPYC).", "r²SCAN single point with half a core hole, and its absorption at that density, in VASP, 2 runs (167 to 168 atoms): 2,047 to 2,895 s each on 16 vCPUs (AMD EPYC, Intel Xeon).", "LAK single point with a core hole, and its absorption at that density, in VASP, 2 runs (167 to 168 atoms): 2,727 to 3,073 s each on 16 vCPUs (AMD EPYC, Intel Xeon).", "LAK ground state, with core levels and field gradients, in VASP, 2 runs (167 to 168 atoms): 555 to 879 s each on 16 vCPUs (AMD EPYC, Intel Xeon)."]}